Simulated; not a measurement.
{"series": "Loss of NHtBu from Sc(NHtBu)Z2 as a radical, in the gas", "what_changes": "the ligand Z, which stays", "about": "These values are gathered from the members' own records, and the series may have further members that aren't given here. A pair of members is compared in the methods that have both. The methods disagree on it if two put it in opposite orders, each by more than any stated margin, and it's otherwise too close to tell if one is within that margin. Signs are counted likewise. A percentage is null where the mean size is within the margin. Agreement between methods doesn't show that they're right.", "quantities": [{"quantity": "the reaction's enthalpy at 298 K, in kJ/mol", "methods_and_checks": ["Single points, in Gaussian bases, on PBE0-D3(BJ) structures, with shared vibrational and spin–orbit terms. CCSD(T) is in a triple-zeta basis, with MP2's correction to quadruple zeta. A member may never have been made. The check that follows covers only the members that are marked as within it. On 30 measured transition metals' bond enthalpies (nearly all to F, Cl or methyl, and none of them to Zr or Hf), ωB97M-V is off by a mean of 18 kJ/mol (4.8%), and passes the marks that were set beforehand."], "members": [{"member": "ScCp2(NHtBu) (Z = Cp)", "ωB97M-V": 345.3, "PBE0-D3(BJ)": 333.5, "r²SCAN-D4": 335.8, "ωB97M(2)": 365.0, "CCSD(T)": 369.2}, {"member": "ScCl2(NHtBu) (Z = Cl)", "ωB97M-V": 395.2, "PBE0-D3(BJ)": 391.1, "r²SCAN-D4": 389.5, "ωB97M(2)": 406.8, "CCSD(T)": 416.0}], "agreement": {"margin": 4.0, "all methods": {"on_each_member's_sign": {"agree": 2, "disagree": 0}, "on_each_pair's_order": {"agree": 1, "disagree": 0}}, "PBE0-D3(BJ) against ωB97M-V": {"on_each_member's_sign": {"agree": 2, "disagree": 0}, "on_each_pair's_order": {"agree": 1, "disagree": 0}, "mean_difference": -7.95, "mean_absolute_difference_as_percent_of_the_mean_size": 2.1, "mean_absolute_difference_in_changes_between_members_as_percent_of_their_mean_size": 15.4}, "r²SCAN-D4 against ωB97M-V": {"on_each_member's_sign": {"agree": 2, "disagree": 0}, "on_each_pair's_order": {"agree": 1, "disagree": 0}, "mean_difference": -7.6, "mean_absolute_difference_as_percent_of_the_mean_size": 2.1, "mean_absolute_difference_in_changes_between_members_as_percent_of_their_mean_size": 7.6}, "ωB97M(2) against ωB97M-V": {"on_each_member's_sign": {"agree": 2, "disagree": 0}, "on_each_pair's_order": {"agree": 1, "disagree": 0}, "mean_difference": 15.7, "mean_absolute_difference_as_percent_of_the_mean_size": 4.2, "mean_absolute_difference_in_changes_between_members_as_percent_of_their_mean_size": 16.2}, "CCSD(T) against ωB97M-V": {"on_each_member's_sign": {"agree": 2, "disagree": 0}, "on_each_pair's_order": {"agree": 1, "disagree": 0}, "mean_difference": 22.3, "mean_absolute_difference_as_percent_of_the_mean_size": 6.0, "mean_absolute_difference_in_changes_between_members_as_percent_of_their_mean_size": 6.2}}}, {"quantity": "the length of the bond that breaks, in Å", "methods_and_checks": ["Relaxed in PBE0-D3(BJ), in the DFT code. On 33 measured gas-phase bond lengths, PBE0-D3(BJ) is off by a mean of 0.009 Å (0.5%), and passes the marks that were set beforehand."], "members": [{"member": "ScCp2(NHtBu) (Z = Cp)", "PBE0-D3(BJ)": 2.011}, {"member": "ScCl2(NHtBu) (Z = Cl)", "PBE0-D3(BJ)": 1.938}]}]}